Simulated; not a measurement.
{"material": "amorphous SiO₂/largely crystalline HfO₂ with an oxide layer of 75% Ta and 25% Al", "family": "dipole layers between amorphous silica and largely crystalline hafnia", "design": {"dopant": "Al", "codopant": "Ta", "share": 75}, "added_cations_1e14_per_cm2": {"Al": 1.81, "Ta": 5.44}, "method": "Learned potentials made this structure. NEP89 quenched the two films, and PET-MAD relaxed them, and then, with every mass set to 25 u, melted the middle of the stack at 5000 K, held it at 3200 K for 4.5 ps, cooled it to 1400 K in 9 ps and then to 100 K, and relaxed it. r²SCAN at 500 eV (PAW, Γ point, dipole correction) then relaxed it for up to 12 steps, towards 0.12 eV/Å. Atoms tagged 0 stayed where the potentials put them, and those tagged 2 moved as one body. The undoped stacks' and crystalline oxides' values were calculated beforehand in the DFT code, with the same PAW files. A threshold shift is the vacuum step of a blank, which is the same stack with a layer of HfO₂, less this stack's.", "check_against_measurements": "This method missed its check: for six elements, differences between mean shifts were 0.32 V off, where 0.25 was allowed and predicting no change gives 0.44. That supports a large change's direction, and not its size. The other quantities are unchecked. Measured with Al alone, in other stacks: +40 mV for each 10¹⁴/cm² (Suarez-Segovia et al., IEEE Electron Device Letters), and +0.12 V for 0.56 nm of its oxide (Zheng et al., IEEE Transactions on Electron Devices, 2022).", "limits": "There is no silicon channel, gate metal or fixed charge, and the layer was put at the interface by hand. The potentials have no explicit long-range electrostatics. PET-MAD's energies favour large dipoles more than r²SCAN's do, so it probably exaggerates differences between layers. The slab's free faces can set its gap. The melt's height is fixed by an assumed volume for each oxide, which the added thickness mostly repeats.", "note": "This is one small glass. Its step scatters from glass to glass by 0.6 to 1.2 V, depending on the layer, so only the mean of many is a prediction. A state's shares are as the DFT code divides it among the atoms, and another division would give other shares.", "zero_of_the_shifts": "The blank only adds HfO₂ to HfO₂, which should shift nothing, yet its vacuum step lies 0.26 ± 0.05 V from that of the stack with no layer, for an unknown cause. So the zero of these shifts is unsure by about that much, and those from the blank were mostly more negative than the measured ones.", "threshold_shift_of_all_cells_V": {"mean": 0.017, "standard_error": 0.079, "cells": 126, "mean_from_the_stack_with_no_layer": 0.278}, "r2SCAN": {"vacuum_step_hafnia_less_silica_eV": -0.242, "slab_gap_eV": 3.413, "highest_filled_state_shares": {"Si": 0.0, "O": 0.94, "Hf": 0.06, "Al": 0.0, "Ta": 0.0}, "lowest_empty_state_shares": {"Si": 0.01, "O": 0.34, "Hf": 0.11, "Al": 0.0, "Ta": 0.53}, "threshold_shift_V": -0.919, "largest_force_left_eV_per_angstrom": 0.069, "dopants": {"Al": {"effective_coordination_number": 3.97, "oxygen_bond_angstrom": 1.785, "share_of_its_oxygens_on_Si": 0.38, "share_of_its_oxygens_on_Hf": 0.38}, "Ta": {"effective_coordination_number": 4.73, "oxygen_bond_angstrom": 1.915, "share_of_its_oxygens_on_Si": 0.23, "share_of_its_oxygens_on_Hf": 0.58}}, "Si_O_Si_bridges": 44, "oxygens_on_one_Si": 8, "O_O_bonds": 0}, "structure_from_the_learned_potentials": {"cell_angstrom": [10.5, 10.5, 30.0], "elements": "Si Si O O Si O Si O Si Si O O O O O O Si O O Si O O Si O O O O O Si O O O O Si O O Si Si O O Si O Si Si O O Si Si O O O O O O Si O O O O O O O Si O O Si O Si Si O O Si O O O O O O Hf O Hf O O O Hf O O O O O O O Hf O O Hf O O O Hf O Hf Hf Hf Hf O Hf O Hf Hf O Hf O O O O O Hf O O Hf Hf O O Hf Hf O O O O O O O O O Hf Hf O O O Hf O Hf Hf O O Al O Ta O O Ta O O O O Ta O Ta Al O O Ta O O O O O O Ta", "tags": "01010000111000011101111001001111111001100001110001010110001110011110111022211112211121111122122211112122122121122121211221212111121112221121111211111111111111111111111111", "positions_angstrom": [[4.026, 0.804, 6.326], [8.348, 3.068, 12.156], [7.85, 9.579, 5.48], [7.783, 6.054, 10.264], [6.425, 9.243, 6.238], [7.815, 1.216, 8.694], [9.622, 6.257, 6.156], [5.628, 2.714, 8.974], [4.533, 7.978, 10.552], [2.805, 2.692, 11.01], [0.289, 5.257, 12.614], [0.784, 2.546, 5.635], [5.471, 4.987, 5.687], [0.204, 5.222, 5.455], [9.85, 6.064, 7.774], [5.904, 7.744, 9.757], [6.761, 1.897, 9.721], [1.475, 10.164, 9.823], [6.724, 6.075, 7.748], [6.532, 6.324, 9.306], [10.178, 4.754, 9.969], [4.089, 3.552, 10.652], [0.224, 4.195, 11.389], [9.876, 7.841, 5.808], [8.093, 5.905, 5.646], [4.935, 9.073, 11.7], [2.8, 4.302, 5.575], [1.184, 4.244, 7.648], [7.662, 6.097, 11.896], [6.007, 0.639, 10.432], [1.758, 6.158, 9.114], [2.493, 1.856, 9.655], [4.41, 2.153, 14.818], [4.728, 4.002, 9.263], [5.455, 5.286, 9.814], [3.598, 0.368, 7.86], [8.024, 10.09, 8.604], [2.35, 7.227, 10.131], [6.206, 6.246, 12.594], [4.524, 2.376, 6.17], [1.084, 0.961, 5.939], [5.212, 10.276, 5.854], [9.383, 9.387, 6.05], [8.677, 8.937, 11.515], [9.915, 2.866, 11.802], [3.008, 2.104, 12.517], [1.238, 4.073, 6.036], [2.177, 0.593, 8.648], [4.113, 4.438, 7.827], [9.844, 2.23, 16.052], [6.049, 7.687, 5.839], [3.366, 8.358, 9.451], [2.629, 0.649, 5.458], [8.267, 9.257, 9.971], [6.031, 10.275, 11.751], [6.734, 9.429, 7.84], [9.28, 9.691, 7.655], [1.032, 0.646, 7.526], [7.463, 2.799, 10.833], [1.723, 3.853, 11.117], [1.109, 7.888, 10.89], [10.432, 10.447, 5.357], [4.257, 4.004, 6.27], [7.419, 9.632, 12.305], [8.27, 4.682, 12.451], [1.109, 9.484, 11.261], [10.064, 9.715, 11.747], [0.467, 5.274, 8.668], [3.238, 2.952, 13.926], [8.655, 7.414, 12.131], [2.11, 9.807, 12.496], [6.55, 6.152, 6.153], [5.323, 10.051, 23.831], [7.788, 8.632, 22.488], [2.773, 10.174, 23.944], [4.855, 1.957, 17.695], [9.488, 1.778, 18.843], [10.357, 1.301, 21.874], [0.459, 5.174, 19.362], [10.296, 10.202, 23.987], [9.624, 1.628, 23.634], [1.211, 0.15, 20.196], [7.564, 10.38, 20.378], [3.572, 6.789, 11.178], [9.391, 4.965, 23.501], [4.373, 7.005, 19.708], [3.99, 0.503, 19.816], [1.76, 6.454, 20.292], [3.849, 3.078, 20.14], [0.058, 5.093, 21.841], [2.884, 6.832, 23.872], [7.812, 4.78, 22.317], [2.352, 1.716, 19.476], [0.388, 3.291, 23.781], [8.257, 6.657, 23.962], [6.544, 10.236, 22.261], [1.215, 8.312, 16.02], [5.454, 4.828, 18.919], [5.174, 5.366, 21.762], [7.513, 8.444, 19.269], [5.352, 1.576, 22.025], [7.188, 4.637, 20.053], [4.027, 8.514, 23.382], [1.717, 3.287, 22.255], [5.48, 1.986, 19.836], [2.54, 8.541, 21.968], [1.429, 10.238, 22.338], [3.97, 4.25, 16.46], [4.079, 1.328, 23.635], [9.607, 0.375, 20.055], [9.488, 9.117, 19.024], [9.45, 8.307, 23.539], [0.197, 6.717, 23.843], [5.143, 8.8, 21.605], [2.618, 5.079, 22.028], [7.019, 2.918, 18.657], [5.605, 2.018, 24.643], [3.645, 5.288, 20.03], [6.709, 3.074, 21.111], [8.475, 3.237, 24.343], [6.753, 6.606, 22.445], [5.744, 3.871, 17.141], [7.863, 1.147, 22.913], [7.306, 6.795, 20.443], [4.147, 5.215, 23.536], [2.057, 4.12, 16.677], [1.501, 5.535, 15.332], [0.108, 6.847, 18.228], [9.019, 4.512, 19.411], [3.304, 3.292, 23.706], [0.066, 8.538, 21.956], [5.766, 9.16, 18.747], [0.988, 7.825, 13.585], [5.376, 7.044, 23.819], [2.557, 1.423, 22.114], [1.511, 6.742, 22.274], [5.594, 9.228, 14.354], [2.414, 8.757, 18.567], [5.836, 4.57, 24.323], [1.247, 3.225, 20.278], [8.887, 3.212, 17.584], [0.144, 4.218, 17.531], [4.101, 8.897, 19.725], [6.665, 3.085, 23.403], [7.06, 2.58, 15.994], [0.595, 0.095, 14.536], [4.268, 1.053, 16.289], [2.024, 2.107, 17.51], [0.867, 1.189, 16.036], [3.803, 8.527, 14.474], [0.38, 10.436, 17.32], [6.436, 2.0, 14.36], [3.687, 4.471, 13.627], [7.006, 8.058, 14.922], [6.112, 3.573, 13.516], [5.616, 0.499, 13.133], [7.507, 6.517, 15.97], [9.144, 6.287, 15.026], [0.751, 8.553, 17.838], [5.317, 5.146, 13.706], [2.401, 4.875, 18.496], [7.637, 7.508, 17.527], [2.011, 9.278, 14.424], [5.912, 5.618, 15.346], [7.676, 4.858, 17.005], [1.939, 2.782, 14.928], [8.039, 1.95, 13.288], [2.816, 0.157, 15.774], [5.707, 0.164, 15.661], [0.321, 6.247, 14.184]]}, "structure_after_r2SCAN": {"cell_angstrom": [10.5, 10.5, 30.0], "elements": "Si Si O O Si O Si O Si Si O O O O O O Si O O Si O O Si O O O O O Si O O O O Si O O Si Si O O Si O Si Si O O Si Si O O O O O O Si O O O O O O O Si O O Si O Si Si O O Si O O O O O O Hf O Hf O O O Hf O O O O O O O Hf O O Hf O O O Hf O Hf Hf Hf Hf O Hf O Hf Hf O Hf O O O O O Hf O O Hf Hf O O Hf Hf O O O O O O O O O Hf Hf O O O Hf O Hf Hf O O Al O Ta O O Ta O O O O Ta O Ta Al O O Ta O O O O O O Ta", "tags": "01010000111000011101111001001111111001100001110001010110001110011110111022211112211121111122122211112122122121122121211221212111121112221121111211111111111111111111111111", "positions_angstrom": [[4.026, 0.804, 6.326], [8.211, 3.197, 12.228], [7.85, 9.579, 5.48], [7.784, 6.167, 10.246], [6.425, 9.243, 6.238], [7.815, 1.216, 8.694], [9.622, 6.257, 6.156], [5.628, 2.714, 8.974], [4.516, 7.977, 10.645], [2.65, 2.795, 10.959], [0.094, 5.581, 12.331], [0.784, 2.546, 5.635], [5.471, 4.987, 5.687], [0.204, 5.222, 5.455], [9.85, 6.064, 7.774], [5.831, 7.746, 9.762], [6.749, 1.885, 9.731], [1.496, 10.15, 9.801], [6.724, 6.075, 7.748], [6.507, 6.351, 9.296], [10.044, 4.679, 9.846], [3.977, 3.594, 10.604], [0.083, 4.322, 11.331], [9.876, 7.841, 5.808], [8.093, 5.905, 5.646], [4.912, 9.11, 11.79], [2.8, 4.302, 5.575], [1.184, 4.244, 7.648], [7.515, 6.218, 11.852], [5.951, 0.623, 10.386], [1.694, 6.19, 9.208], [2.402, 1.893, 9.632], [4.011, 2.614, 14.768], [4.724, 3.997, 9.261], [5.502, 5.247, 9.827], [3.598, 0.368, 7.86], [8.024, 10.09, 8.604], [2.309, 7.248, 10.234], [6.019, 6.408, 12.395], [4.524, 2.376, 6.17], [1.084, 0.961, 5.939], [5.212, 10.276, 5.854], [9.383, 9.387, 6.05], [8.6, 9.072, 11.497], [9.798, 3.053, 11.947], [2.731, 2.305, 12.508], [1.238, 4.073, 6.036], [2.177, 0.593, 8.648], [4.113, 4.438, 7.827], [9.348, 2.894, 15.843], [6.049, 7.687, 5.839], [3.338, 8.361, 9.552], [2.629, 0.649, 5.458], [8.185, 9.206, 9.94], [5.981, 10.369, 11.778], [6.734, 9.429, 7.84], [9.28, 9.691, 7.655], [1.032, 0.646, 7.526], [7.44, 2.781, 10.863], [1.581, 3.968, 11.004], [1.102, 7.954, 11.003], [10.432, 10.447, 5.357], [4.257, 4.004, 6.27], [7.431, 9.886, 12.267], [8.069, 4.822, 12.494], [1.056, 9.571, 11.258], [9.986, 9.855, 11.59], [0.467, 5.274, 8.668], [2.836, 3.326, 13.823], [8.523, 7.541, 12.174], [1.924, 10.006, 12.541], [6.55, 6.152, 6.153], [4.582, 10.764, 23.612], [7.047, 9.345, 22.27], [2.032, 10.888, 23.726], [4.231, 2.556, 17.514], [8.85, 2.365, 18.599], [9.613, 2.041, 21.659], [-0.246, 5.825, 19.174], [9.555, 10.915, 23.768], [8.883, 2.341, 23.416], [0.435, 0.812, 20.015], [6.772, 11.085, 20.146], [3.54, 6.795, 11.271], [8.65, 5.678, 23.283], [3.707, 7.652, 19.352], [3.286, 1.167, 19.613], [1.058, 7.147, 20.074], [3.086, 3.748, 19.957], [-0.67, 5.809, 21.63], [2.143, 7.545, 23.653], [7.071, 5.493, 22.099], [1.622, 2.353, 19.342], [-0.353, 4.004, 23.562], [7.516, 7.371, 23.743], [5.803, 10.949, 22.042], [0.556, 8.854, 16.011], [4.714, 5.328, 18.724], [4.418, 6.105, 21.541], [6.779, 9.102, 18.966], [4.611, 2.289, 21.807], [6.522, 5.314, 19.794], [3.286, 9.227, 23.164], [0.976, 4.0, 22.036], [4.762, 2.71, 19.645], [1.799, 9.254, 21.75], [0.688, 10.951, 22.119], [3.299, 4.893, 16.29], [3.338, 2.041, 23.416], [8.811, 1.068, 19.918], [8.748, 9.826, 18.873], [8.708, 9.02, 23.32], [-0.544, 7.431, 23.624], [4.417, 9.461, 21.392], [1.877, 5.792, 21.809], [6.376, 3.513, 18.473], [4.864, 2.731, 24.424], [2.939, 5.971, 19.812], [5.97, 3.81, 20.902], [7.734, 3.951, 24.124], [6.012, 7.319, 22.226], [5.076, 4.432, 16.917], [7.122, 1.861, 22.695], [6.585, 7.48, 20.172], [3.406, 5.928, 23.318], [1.394, 4.696, 16.507], [0.787, 5.99, 15.066], [-0.733, 7.521, 18.137], [8.379, 5.027, 19.297], [2.562, 4.005, 23.487], [-0.688, 9.254, 21.734], [5.037, 9.838, 18.471], [0.33, 8.288, 13.585], [4.635, 7.757, 23.6], [1.816, 2.136, 21.895], [0.77, 7.455, 22.055], [4.857, 9.625, 14.324], [1.662, 9.437, 18.499], [5.094, 5.284, 24.104], [0.516, 3.905, 20.07], [8.245, 3.816, 17.412], [-0.553, 4.901, 17.337], [3.415, 9.544, 19.529], [5.924, 3.798, 23.185], [6.595, 3.176, 15.86], [0.145, 0.622, 14.342], [3.765, 1.51, 16.199], [1.333, 2.723, 17.362], [0.298, 1.773, 15.844], [3.157, 8.845, 14.686], [-0.315, 11.026, 17.073], [6.054, 2.322, 14.31], [3.318, 4.796, 13.404], [6.202, 8.341, 14.64], [5.706, 3.739, 13.224], [5.408, 0.716, 13.029], [6.937, 6.978, 15.801], [8.526, 6.654, 14.859], [-0.004, 9.206, 17.799], [4.983, 5.354, 13.434], [1.688, 5.55, 18.28], [7.008, 8.229, 17.199], [1.424, 9.689, 14.496], [5.51, 5.807, 15.098], [6.96, 5.554, 17.108], [1.489, 3.251, 14.753], [7.769, 2.207, 13.424], [2.29, 0.659, 15.718], [5.215, 0.622, 15.569], [-0.34, 6.633, 13.844]]}, "run_times": ["melt and quench of 2 cells with the learned potential PET-MAD, 64 runs (170 atoms): 2,696 to 5,265 s each on 4 vCPUs (AMD EPYC, Intel Xeon).", "r²SCAN relaxation, 128 runs (170 atoms): 122 to 1,030 s each on 16 vCPUs (AMD EPYC, Intel Xeon).", "HSE06 single point, 4 runs (170 atoms): 577 to 1,175 s each on 16 vCPUs (Intel Xeon)."]}